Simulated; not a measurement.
{"formula": "Hf2Ir3Pt3", "space_group": "Pmmm", "property": "orbital make-up of the electronic states", "method": {"name": "r²SCAN, with Löwdin's projections of the states", "program": "our DFT code", "known_error": "In our tests on 61 crystals, our DFT code and VASP agreed within 0.05 eV on a centre and 1 point on a share nine times in ten, but another choice of orbitals often changes a share by 10 to 60% of itself, and typically moves a centre by 0.1 eV, or by 0.3 for an early metal's d and 0.7 for a metal's p."}, "notes": ["Our DFT code projects the states on free atoms' orbitals, made orthogonal by Löwdin's method, and our own script averages over energy, so counts and shares are approximate.", "A shell's centre is the mean energy of the middle 80% of its filled states, over all its element's atoms, and its marks are the means around their 10% and 90% points. Its count includes its share of the bonds, so a formally empty shell has one too.", "Energies are from the Fermi level, and states are counted down to −12 eV, or −17 for Hf 5d. A shell may have gaps between its marks, so its centre is a mean and needn't be a level. Weight in a distant band can pull a mark far out, and the centre too.", "Densities of states are of both spins, and are converged to about 5%, except beside narrow peaks and in dips. Those at the Fermi level are averaged over about 0.1 eV, so beside a steep edge they take in its tail.", "The rest of the states lies in shells that aren't named, such as most elements' outer s, or in no orbital, as between the atoms. Most metals' empty p shells aren't projected on, so their neighbours' counts and shares take in part of that weight.", "These states are calculated without spin–orbit coupling, which would split Hf 5d, Ir 5d and Pt 5d."], "values": {"filled_shells": {"Hf 5d": {"electrons_per_atom": 3.0, "centre_eV": -3.73, "lower_mark_eV": -6.5, "upper_mark_eV": -1.1}, "Ir 5d": {"electrons_per_atom": 8.0, "centre_eV": -3.1, "lower_mark_eV": -5.8, "upper_mark_eV": -1.0}, "Pt 5d": {"electrons_per_atom": 8.8, "centre_eV": -4.1, "lower_mark_eV": -6.2, "upper_mark_eV": -1.7}}, "states_at_the_fermi_level_per_eV_per_atom": 0.5, "mean_states_per_eV_per_atom_in_ranges_from_the_fermi_level": {"−1.5 to 0 eV": 0.71, "−0.3 to 0 eV": 0.43, "0 to 0.3 eV": 0.59, "0 to 1.5 eV": 0.26}, "shares_at_the_fermi_level_percent": {"Ir 5d": 53, "Pt 5d": 32, "Hf 5d": 6, "the rest": 9}, "states_at_the_fermi_level_per_eV_per_atom_of_its_element": {"Hf 5d": 0.12, "Ir 5d": 0.7, "Pt 5d": 0.42}}, "structure": {"cell": {"a": 3.967, "b": 4.016, "c": 7.845}, "sites": [["Hf", "2q", 0, 0, 0.2465], ["Ir", "1b", 0.5, 0, 0], ["Ir", "1d", 0.5, 0, 0.5], ["Ir", "1e", 0, 0.5, 0], ["Pt", "1g", 0, 0.5, 0.5], ["Pt", "2t", 0.5, 0.5, 0.2482]], "relaxed_in": "r²SCAN", "starting_structure": "a calculated one from the Alexandria database"}, "ground_state": {"method": "r²SCAN", "program": "our DFT code", "energy_above_hull_meV_per_atom": 17, "magnetic_order": "none"}, "notes_on_the_results": {"notes": ["Within 1.5 eV of the Fermi level the density of states, per eV and atom and averaged over about 0.1 eV, is highest (1.04) at the lower end of that range. Within 1.5 eV of the Fermi level it is lowest (0.060) at +1.10 eV."]}, "run_times": {"this_property": ["Our DFT code, r²SCAN single point with density of states (8 atoms, 405 k-points, 2,448-point k-mesh for the density of states): 25 s on 16 vCPUs (AMD EPYC)."]}}